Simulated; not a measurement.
{"formula": "Mn3Sn(PO4)4", "space_group": "Pm", "property": "relaxed structure and formation energy", "method": {"name": "r²SCAN+U (U = 1.7 eV on Mn)", "program": "dft", "known_error": "On oxides and halides with a U in our tests, it missed measured formation enthalpies by 0.03 eV per atom and volumes by 1% on average. Its competing phases and elements may have used any of our builds. Put on one zero, their energies agreed within 0.13 meV per atom in nine of ten, but about one magnetic run in fifty ended in another state."}, "notes": ["A learned potential took the relaxation's first steps, and DFT finished it. No distortion of lower symmetry was looked for, except any that an order of spins or orbitals brings, so the crystal may be unstable against one.", "The values with spin–orbit coupling rest on a further run, with no atom moved and the spins started along c. All the others leave it out.", "The hull is built from a list of measured and predicted phases of these elements, in the same method. Most of those were relaxed by a learned potential and then loosely by DFT, which in a few left the potential's cell as it was.", "The energies of the metals with a U, and of O₂, F₂ and Cl₂, each have a shift that is fitted to measured formation enthalpies.", "A label such as Mn1 counts that element's sites, in the structure's order.", "The formation energy is relative to Mn's fitted energy, grey Sn, black P (measured enthalpies usually start from red P or else from white P, which lies higher) and O₂'s fitted energy.", "Our list of phases has no other structure of this formula, so none was compared.", "Its gap is called direct or indirect in the zone of the magnetic cell, which is twice as large as the crystal's primitive cell and folds its bands.", "In our tests on oxides, the gap in r²SCAN with a U missed measured ones by 0.5 eV on average, and was about as often too wide as too narrow.", "r²SCAN+U can choose the wrong magnetic order, or give one to a crystal that really has none."], "caution": "Some of these results are doubtful; see the notes after them.", "structure": {"cell": {"a": 4.889, "b": 5.968, "c": 9.845, "beta": 90.61}, "sites": [["Mn", "1a", 0, 0, 0], ["Mn", "1a", 0.3525, 0, 0.495], ["Mn", "1b", 0.5084, 0.5, 0.9325], ["Sn", "1b", 0.8579, 0.5, 0.4332], ["P", "1a", 0.5204, 0, 0.8175], ["P", "1a", 0.821, 0, 0.2998], ["P", "1b", 0.0291, 0.5, 0.1145], ["P", "1b", 0.2946, 0.5, 0.624], ["O", "1a", 0.1235, 0, 0.3243], ["O", "1a", 0.2104, 0, 0.8425], ["O", "1a", 0.5709, 0, 0.667], ["O", "1a", 0.754, 0, 0.1483], ["O", "1b", 0.0932, 0.5, 0.2687], ["O", "1b", 0.2672, 0.5, 0.7767], ["O", "1b", 0.598, 0.5, 0.5888], ["O", "1b", 0.718, 0.5, 0.0956], ["O", "2c", 0.1679, 0.2973, 0.0471], ["O", "2c", 0.1382, 0.3027, 0.5527], ["O", "2c", 0.6639, 0.2023, 0.8884], ["O", "2c", 0.6756, 0.204, 0.3714]], "relaxed_in": "r²SCAN+U (U = 1.7 eV on Mn)", "before_relaxation": {"source": "a calculated one from the Materials Project", "space_group": "Pm", "cell": {"a": 4.998, "b": 6.079, "c": 10.039, "beta": 90.65}, "sites": [["Mn", "1a", 0, 0, 0], ["Mn", "1a", 0.3751, 0, 0.491], ["Mn", "1b", 0.509, 0.5, 0.9266], ["Sn", "1b", 0.8779, 0.5, 0.4299], ["P", "1a", 0.512, 0, 0.8183], ["P", "1a", 0.842, 0, 0.301], ["P", "1b", 0.0209, 0.5, 0.1076], ["P", "1b", 0.3169, 0.5, 0.6161], ["O", "1a", 0.1408, 0, 0.3227], ["O", "1a", 0.2057, 0, 0.8415], ["O", "1a", 0.5653, 0, 0.6701], ["O", "1a", 0.7668, 0, 0.1521], ["O", "1b", 0.0901, 0.5, 0.2596], ["O", "1b", 0.2829, 0.5, 0.7668], ["O", "1b", 0.6183, 0.5, 0.5846], ["O", "1b", 0.7136, 0.5, 0.0906], ["O", "2c", 0.1581, 0.2998, 0.0404], ["O", "2c", 0.1632, 0.3045, 0.5448], ["O", "2c", 0.6537, 0.1999, 0.8895], ["O", "2c", 0.6976, 0.2009, 0.3734]]}}, "values": {"formation_energy_eV_per_atom": -2.314, "energy_above_hull_meV_per_atom": 30, "band_gap_eV": 0.19, "gap_is_direct": false, "least_direct_gap_eV": 0.54, "density_g_per_cm3": 3.84, "volume_Å3_per_atom": 11.97, "magnetic_order": "antiferromagnetic", "kind_of_order_is_decided_in_this_method": true, "net_moment_μB_per_formula_unit": 0.0, "formation_energy_with_spin_orbit_eV_per_atom": -2.313, "band_gap_with_spin_orbit_eV": 0.19, "dimensions_of_bonding": 3, "is_polar": true, "nearest_neighbours_Å": {"P–O": 1.5, "Mn–O": 1.87, "Sn–O": 2.0}, "neighbours": {"Mn1 and Mn3": "6 O (4 at 1.87 to 2.01 and 2 at 2.31 to 2.36 Å)", "Mn2": "6 O at 1.99 to 2.34 Å [MnO₆ octahedron, uneven bonds, angles 63 to 113°]", "Sn": "6 O (2 at 2.00, 2 at 2.07 and 2 at 2.15 Å) [SnO₆ octahedron, angles 66 to 117°]", "P1, P2, P3 and P4": "4 O at 1.50 to 1.58 Å", "O1, O2, O3, O4, O6 and O8": "1 P at 1.50 to 1.54 Å and 1 Mn at 1.87 to 2.01 Å (P–O–Mn 128 to 138°)", "O5 and O7": "1 P at 1.53 to 1.55 Å and 1 Sn at 2.00 Å (P–O–Sn 133 to 143°)", "O9 and O11": "1 P at 1.54 to 1.56 Å and 2 Mn (1 at 1.98 to 2.01 and 1 at 2.31 to 2.36 Å)", "O10 and O12": "1 P at 1.57 to 1.58 Å, 1 Sn at 2.07 to 2.15 Å and 1 Mn at 2.17 to 2.34 Å"}, "shortest_distances_of_other_pairs_Å": {"Mn–Mn": 3.88, "Mn–Sn": 3.88}, "lowest_mixture_of_other_formulas": [{"formula": "MnPO4", "space_group": "P2_1/c", "share_of_atoms": 0.5, "formation_energy_eV_per_atom": -2.34, "structure_is_by_analogy": true}, {"formula": "Mn2P2O7", "space_group": "C2/m", "share_of_atoms": 0.229, "formation_energy_eV_per_atom": -2.459}, {"formula": "SnP2O7", "space_group": "P-1", "share_of_atoms": 0.208, "formation_energy_eV_per_atom": -2.341, "structure_is_from": "the Materials Project"}, {"formula": "SnO2", "space_group": "P4_2/mnm", "share_of_atoms": 0.062, "formation_energy_eV_per_atom": -1.968, "structure_is_from": "the Materials Project"}], "energy_above_that_mixture_meV_per_atom": 30}, "notes_on_the_results": {"notes": ["Through their 6 O, Mn1 and Mn3 each share an edge with 1 P, and corners with 4 Mn (Mn–O–Mn 129 to 130°) and 4 P. Through its 6 O, Mn2 shares an edge with 1 P, and corners with 4 Sn and 4 P. Through its 6 O, Sn shares an edge with 1 P, and corners with 4 Mn and 4 P. Through its 4 O, each P shares edges with 0 to 1 Mn and 0 to 1 Sn, and corners with 2 to 4 Mn and 0 to 2 Sn.", "Occupations of the d shells' natural orbitals, out of 1 for each spin, with U = 1.7 eV on Mn: Mn1, majority 1.00, 0.99 × 3, 0.45 and minority 0.22, 0.11, 0.08, 0.06 × 2; Mn2, majority 1.00 × 3, 0.99, 0.93 and minority 0.11, 0.06, 0.04, 0.03, 0.02; Mn3, majority 1.00, 0.99 × 3, 0.47 and minority 0.21, 0.11, 0.08, 0.07, 0.05.", "The electrons with a U may settle in several states, and this is the lowest that a search found in this cell."]}, "run_times": {"relaxation_and_ground_state": ["The learned potential PET-OMat, first guess at the structure, which DFT may not use (24 atoms): 16 s on 4 vCPUs (AMD EPYC).", "r²SCAN+U single point, 8 runs (spin-polarised): from 9 s (24 atoms, 48 k-points, light settings) to 38 s (48 atoms, 32 k-points, light settings) on 16 vCPUs (AMD EPYC), summing to 2.5 min.", "r²SCAN+U single point, 21 runs (spin-polarised): from 19 s (24 atoms, 48 k-points, light settings) to 4.8 min (24 atoms, 128 k-points) on 4 vCPUs, summing to 25 min.", "r²SCAN+U single point, 5 runs (48 atoms, spin-polarised): from 4 s (24 k-points, light settings) to 5 s (64 k-points) on one H100 GPU, summing to 21 s.", "r²SCAN+U search for the lowest filling of the orbitals, 2 runs (spin-polarised, light settings): 40 s (24 atoms, 12 k-points) and 74 s (48 atoms, 8 k-points) on 4 vCPUs.", "r²SCAN+U relaxation, 2 runs (24 atoms, 72 k-points, spin-polarised): 76 s (6 steps) and 5.5 min (8 steps) on 4 vCPUs.", "r²SCAN+U single point with band energies, 2 runs (48 atoms, spin-polarised): 35 s (24 k-points, bands at 12 k-points) and 1.8 min (64 k-points, bands at 64 k-points) on 16 vCPUs (Intel Xeon).", "r²SCAN+U single point with band energies (48 atoms, 64 k-points, bands at 10 k-points, spin-polarised): 3.2 min on 4 vCPUs (Intel Xeon Platinum 8488C).", "r²SCAN+U+SOC single point with band energies (48 atoms, 24 k-points, bands at 12 k-points): 29 min on 16 vCPUs (Intel Xeon).", "Together these used 12 vCPU-hours and 21 s of an H100."]}}